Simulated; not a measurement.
{"formula": "Ca2BiO2(AsO4)", "space_group": "Cmc2_1", "property": "electronic permittivity and Born charges", "method": {"name": "HSE06 perturbation theory, with the ions held, on the structure from r²SCAN", "program": "dft", "known_error": "In our tests of HSE06 on 19 crystals without moments, the electronic permittivity was typically 2% from the measured one, and at worst 35% too low."}, "notes": ["Those differ slightly, which adds to the error of any difference between the runs, and can by itself fail a check.", "The indices and the reflectance, at normal incidence, hold well below the gap and above the vibrations, and the polarisability is by Clausius and Mossotti's relation. A single permittivity is a mean over directions, and the single index and the reflectance follow from the mean electronic permittivity. The principal indices are listed lowest first, and the birefringence is their spread.", "Tensors have x along a and y in the plane of a and b, and a Born tensor is that of the atom at its site's listed position, with a row for each direction of the field. An element's sites are numbered in the structure's order.", "The structure's stability wasn't tested in HSE06.", "The values leave out spin–orbit coupling.", "The remaining notes are on the crystal's structure and ground state.", "With spin–orbit coupling a gap in r²SCAN is usually too narrow, so it needn't be nearer the real one than the gap without."], "caution": "Some of these results are doubtful; see the notes after them.", "values": {"electronic_permittivity": 3.39, "refractive_index": 1.84, "principal_refractive_indices": [1.794, 1.801, 1.922], "birefringence": 0.129, "reflectance_below_the_gap": 0.087, "electronic_polarisability_Å3_per_formula_unit": 15.5, "electronic_permittivity_tensor": [[3.22, 0, 0], [0, 3.24, 0], [0, 0, 3.69]], "born_charges_e": [{"site": "Ca", "mean": 2.49, "tensor": [[2.69, -0.38, -0.16], [-0.21, 2.38, 0.02], [0.03, -0.09, 2.39]]}, {"site": "Bi", "mean": 3.54, "tensor": [[2.76, 0, 0], [0, 2.97, -0.24], [0, -0.07, 4.88]]}, {"site": "As", "mean": 3.32, "tensor": [[3.15, 0, 0], [0, 3.19, 0.02], [0, -0.12, 3.62]]}, {"site": "O1", "mean": -1.8, "tensor": [[-1.64, 0, 0], [0, -2.14, -0.27], [0, -0.13, -1.6]]}, {"site": "O2", "mean": -1.93, "tensor": [[-1.51, 0, 0], [0, -1.61, -0.02], [0, 0, -2.68]]}, {"site": "O3", "mean": -2.24, "tensor": [[-2.1, 0.07, 0.02], [0.04, -1.71, 0.35], [0.04, 1.04, -2.9]]}, {"site": "O4", "mean": -1.81, "tensor": [[-1.97, -0.21, 0.13], [-0.27, -1.87, 0.18], [0.08, 0.1, -1.6]]}]}, "structure": {"cell": {"a": 8.872, "b": 11.927, "c": 5.553}, "sites": [["Ca", "8b", 0.1973, 0.1061, 0], ["Bi", "4a", 0, 0.4099, 0.0096], ["As", "4a", 0, 0.1821, 0.4561], ["O", "4a", 0, 0.0522, 0.3276], ["O", "4a", 0, 0.1823, 0.7599], ["O", "8b", 0.1523, 0.4977, 0.7498], ["O", "8b", 0.1566, 0.2447, 0.344]], "relaxed_in": "r²SCAN", "starting_structure": "a measured one from the Crystallography Open Database"}, "ground_state": {"method": "r²SCAN", "program": "dft", "energy_above_hull_meV_per_atom": 0, "magnetic_order": "none"}, "notes_on_the_results": {"notes": ["The field's k-mesh was a little too coarse. So HSE06's response is corrected by two thirds of the change that r²SCAN shows from that mesh to a converged one, since HSE06's electronic permittivity changed by about that share in our tests. Uncorrected, the mean electronic permittivity is 3.35.", "The remaining notes are on the crystal's structure and ground state.", "Without spin–orbit coupling, a wide gap in r²SCAN of an oxide of Bi is typically within about 10% of the measured edge of absorption."]}, "run_times": {"this_property": ["HSE06 single point (20 atoms, 8 k-points): 20 s on 16 vCPUs (AMD EPYC).", "HSE06 DFPT permittivity and Born charges with their ground state (20 atoms, 8 k-points): 7.8 min on 16 vCPUs (AMD EPYC).", "r²SCAN DFPT permittivity and Born charges with their ground state (20 atoms, 8 k-points): 2.4 min on 4 vCPUs (AMD EPYC).", "r²SCAN DFPT permittivity and Born charges with their ground state (20 atoms, 36 k-points, further k-points of its own for the field's response): 17 s on 16 vCPUs (AMD EPYC).", "Together these used 2.4 vCPU-hours."]}}